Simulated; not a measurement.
{"formula": "Zn2GeTe4", "space_group": "I-42m", "property": "quasiparticle band gap", "method": {"name": "G₀W₀ from r²SCAN, without phonons or spin–orbit coupling, but for the values that name the coupling", "program": "dft", "known_error": "In our tests on 16 semiconductors with heavy atoms, none an oxide, G₀W₀ from r²SCAN missed the measured band gap by 0.2 eV on average without spin–orbit coupling, and by 0.13 with it."}, "notes": ["For the gap with spin–orbit coupling, each band edge is moved as the coupling moves it in r²SCAN.", "The DFT code gives the quasiparticle levels, and our own scripts extrapolate them in plane waves and k-points and interpolate them onto a denser mesh of k-points.", "Coordinates of k are in the reciprocal axes of the conventional cell."], "values": {"band_gap_eV": 1.36, "gap_type": "indirect", "valence_top_at": "Γ", "conduction_bottom_at": "zone-boundary point k = (0, 0, 1)", "least_direct_gap_eV": 1.8, "least_direct_gap_at": "Γ", "numerical_error_eV": 0.06, "quasiparticle_weight_at_valence_top": 0.77, "quasiparticle_weight_at_conduction_bottom": 0.78, "gap_between_the_same_states_in_r²SCAN_eV": 0.73, "gap_between_the_same_states_with_bare_exchange_eV": 5.5, "band_gap_with_spin_orbit_eV": 1.13, "least_direct_gap_with_spin_orbit_eV": 1.54}, "structure": {"cell": {"a": 6.056, "c": 11.534}, "sites": [["Zn", "4d", 0, 0.5, 0.25], ["Ge", "2a", 0, 0, 0], ["Te", "8i", 0.2398, 0.2398, 0.3828]], "relaxed_in": "r²SCAN+rVV10", "starting_structure": "a calculated one, made by putting other elements into a structure from the Materials Project or the Crystallography Open Database and relaxing it with the learned potential PET-OMat"}, "ground_state": {"method": "r²SCAN+rVV10", "program": "dft", "energy_above_hull_meV_per_atom": 17, "band_gap_eV": 0.71, "band_gap_with_spin_orbit_eV": 0.48, "magnetic_order": "none"}, "notes_on_the_results": {"notes": ["G₀W₀ starts from r²SCAN without rVV10, whose gap on this structure is 0.73 eV.", "On 64 k-points, with the screening and the empty bands cut off at 100 eV, G₀W₀'s gap is an unconverged 1.30 eV. Extrapolating the mesh, from 32 and 64 points, changes that by +0.02 eV. Extrapolating the basis, by runs with harder PAW files and cutoffs of up to 260 eV on a coarser mesh, and by a remainder that is fitted to higher cutoffs in small cells, changes it by +0.03 eV. The numerical error is about ±0.06 eV, mostly from the basis."]}, "run_times": {"this_property": ["G₀W₀@r²SCAN quasiparticle energies with their ground state, 4 runs (7 atoms): from 9 s (4 k-points, 531 bands, 100 eV screening cutoff) to 35 s (4 k-points, 1,077 bands, 165 eV screening cutoff) on 4 vCPUs (AMD EPYC), summing to 97 s.", "G₀W₀@r²SCAN quasiparticle energies with their ground state, 2 runs (7 atoms): 22 s (4×4×4 k-mesh, 531 bands, 100 eV screening cutoff) and 33 s (4 k-points, 2,072 bands, 260 eV screening cutoff) on 16 vCPUs (AMD EPYC).", "r²SCAN+rVV10 single point with band energies, 2 runs (7 atoms, 5×5×5 k-mesh): 5 s (bands at 2 k-points) and 11 s (bands at 10 k-points) on 4 vCPUs.", "r²SCAN single point, 2 runs (7 atoms): 7 s (200 k-points) and 8 s (75 k-points) on 4 vCPUs (AMD EPYC).", "r²SCAN single point with band energies, 2 runs (7 atoms, 5×5×5 k-mesh): 10 s (bands at 10 k-points) and 19 s (bands at 70 k-points) on 4 vCPUs (Intel Xeon 6975P-C).", "r²SCAN+SOC single point with band energies (7 atoms, 75 k-points, with a search for the band edges over many further k-points): 24 s on 4 vCPUs (AMD EPYC 9R45).", "r²SCAN single point with band energies (7 atoms, 5×5×5 k-mesh, bands at 2 k-points): 6 s on 4 vCPUs (AMD EPYC).", "Together these used 27 vCPU-minutes."]}}